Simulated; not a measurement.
{"reaction": "[RuF(H₂O)₅]²⁺ + F⁻ ⇌ [RuF₂(H₂O)₄]⁺ + H₂O", "what": "Binding of F⁻, to give Ru(III) with 2 × fluoride, at a net charge of +1", "ligand": {"name": "fluoride", "as_a_neutral_molecule": "HF", "SMILES_without_its_movable_protons,_and_with_its_donors_numbered": "[F-:1]"}, "about": "An equilibrium in water at 25 °C and infinite dilution, of the sort that decides what wet etches, cleans and polishes dissolve and keep in solution. A complex here has one central atom, and is given in its lowest form found, with whatever number of bound waters that has. Ions and ligands are crossed to fill series, so many of these species would really precipitate, polymerise or react further, or form too slowly to be seen, and none of that is considered.", "series": ["Binding of F⁻, to give M(III) with 2 × fluoride, at a net charge of +1", "Binding of L, with a charge of −1, to give Ru(III) with 2 × L, at a net charge of +1", "Binding of F⁻, to give Ru(III) with n × fluoride, at a net charge of +3 − n"], "method": {"solvent": "There are two models of the water, both inside a continuum. The fuller one gives each solute 12 explicit outer waters, beyond any that are bound to its centre. The other has no outer waters. The continuum has no hydrogen bonds, and hydrates small or highly charged ions too weakly, so without outer waters a reaction that neutralises charge is often too favourable by many powers of ten.", "structures": "The learned potential OrbMol-v2, with a cheap continuum and corrections from DFT, searched the number of bound waters, the donors, the protons' places, the shape and the conformation. The lowest forms were then relaxed in B3LYP-D4 by PySCF, in C-PCM water with SMD's radii, with def2-SVP on H to F, def2-TZVP on heavier atoms (less the main groups' f functions), and diffuse functions on N, chalcogens and halogens. They were ranked by their free energy in ωB97M-V, the main method, less 8 kJ/mol for each bound water, which is our estimate of its gain from outer waters. The lowest was given outer waters, as were any close second and any likely form with one or two more bound waters, which may last only among outer ones. The lowest of those was then taken, by that method and the potential's vibrations, or by DFT's own where those were in doubt. It's used in every method. The model with no outer waters uses the form from which that cluster was begun, which needn't be its own lowest. Except under its clusters, a species is described below as it is with no outer waters.", "outer_waters": "The learned potential searched about 250 arrangements of the outer waters on that form, and B3LYP-D4 relaxed the whole of the likeliest cluster in which the solute keeps its protons and ligands. Its vibrations are from one-sided differences of DFT's forces, less the potential's estimate of their anharmonic error. A solute X has the chemical potential of X(H₂O)₁₂, less that of (H₂O)₁₂ at a twelfth of the liquid's concentration. One minimum so stands for the liquid's many arrangements. Bound waters may come off as it relaxes, which leaves more than 12 outer ones, and those further ones are subtracted at water's own chemical potential. The solute's conformation isn't searched again among the waters, so it may keep an inner hydrogen bond that they would really open. A free ligand, or an ion with only water's ligands, usually has the mean of two or three independent searches. Any CCSD(T) value with outer waters is ωB97M-V's, plus what CCSD(T) changes in the reaction without them, in which each proton is for this counted as H₃O⁺ less H₂O. There is none if a species has another form among the waters.", "free_energies": "All methods share the terms for nuclear motion: a rigid rotor with B3LYP-D4's unscaled harmonic vibrations, from differences of its forces, with Grimme's free-rotor entropy for modes under about 100 cm⁻¹. Small imaginary wavenumbers, which waters' nearly free turns often give, count as real. The terms include the spin's multiplicity and the symmetry number, which for a complex and its clusters is that of its donors on the nearest ideal polyhedron, halved if it's chiral and its ligand isn't. A linear complex has the whole molecule's, if that is larger. Other forms, conformers and orbital degeneracy aren't counted. Solutes are at 1 mol/L, and water is the pure liquid.", "energies": "Final energies are single points by PySCF, in the def2-TZVPD basis with density fitting, in SMD's continuum of water at 25 °C, with SMD18's radii for Br and I and at least 2 Å for each metal. Elements past Kr have def2's scalar-relativistic core potentials, and there is no other relativity, no spin–orbit coupling and no counterpoise correction. The second continuum is C-PCM, with 1.2 times the van der Waals radii (1.32 Å for H, and at least 2.4 Å for metals) and no surface tensions. The values in a vacuum are on the same structures. There most ions with two or more negative charges don't bind their last electrons, which only the basis holds in. Open shells are unrestricted. Several fillings of the centre's open shell were tried where its levels lie close.", "water": "With outer waters, a water molecule's chemical potential is the step from (H₂O)₁₂ to (H₂O)₁₃, by the means of about 16 searches of each. Without them, it's that of one molecule in the continuum, at 55.34 mol/L.", "properties": "Charges, spins and Wiberg's bond orders are of ωB97M-V's orbitals in SMD, in intrinsic atomic orbitals that are built on the free atoms' Hartree–Fock orbitals. The frontier levels are that calculation's too, where the lowest empty one is often a diffuse state, and the dipole is about the centre of mass.", "tests": "Of 464 species that were searched again with twice the starts, 13 came out over 14 kJ/mol lower with outer waters, which is 2.5 powers of ten in a constant, and 13 as much higher. The largest fall was 25 kJ/mol. Of 925 searches of outer waters on ions that had several, 1 ended over 25 kJ/mol above their middle one, or the lower of two. Such a stray is left out, but wouldn't be noticed in a complex with a ligand, which nearly always has only one. In 189 reactions with no outer waters, ωB97M-V/def2-QZVPPD was 2.9 kJ/mol from the main method on average (4.2% of their free energies' mean size). In 189 reactions with no outer waters, ωB97M-V by Psi4 was 0.9 kJ/mol from the main method on average (1.3% of their free energies' mean size).", "runs": "The runs below include those on rival forms, whose warnings needn't apply to the forms that are used."}, "results": [{"model": "with 12 outer waters", "equation": "[RuF(H₂O)₅]²⁺ + F⁻ ⇌ [RuF₂(H₂O)₄]⁺ + H₂O", "known_error": "Against 553 binding constants that were measured, or follow from measured constants, ωB97M-V's values with 12 outer waters were 2.5 powers of ten off on average (50% of their mean size), with a mean error of +1.8. The other methods' average misses were: PBE0-D3(BJ) 3.3, r²SCAN-D4 2.9, CCSD(T) 2.5 (on 131). Between like-charged cases that differ only in the ion or the ligand, the 2741 changes were off by 67% of their measured mean size, and 92% of the 1754 of a power of ten or more had the right sign. Within one oxidation state, the 2708 changes were off by 67% of their measured mean size, and 92% of the 1736 of a power of ten or more had the right sign. The check of ωB97M-V, whose marks were 2 powers of ten, 50% and 85%, was missed. For the 270 with a ligand that we class, like this one, as binding by one donor, the mean error was +0.3, with a standard deviation of 1.9. For the 137 with this case's charges, the mean error was +1.3, with a standard deviation of 2.0. For the 44 with this ligand, the mean error was +0.1, with a standard deviation of 1.5. Too few have this ion to give an error for those.", "scatter": "Independent searches of one solute's outer waters scatter by about 6 kJ/mol, which here is a standard deviation of about 1.5 in the value.", "log₁₀ K of binding": {"ωB97M-V": 1.7, "PBE0-D3(BJ)": 1.4, "r²SCAN-D4": 2.0}, "agreement": "The 3 methods agree in sign, and span 0.6, or 35% of ωB97M-V's value. They share the structures and the model of the water, whose errors aren't in that spread."}, {"model": "with no outer waters", "equation": "[RuF(H₂O)₅]²⁺ + F⁻ ⇌ [RuF₂(H₂O)₄]⁺ + H₂O", "known_error": "Against 553 binding constants that were measured, or follow from measured constants, ωB97M-V's values with no outer waters were 9.3 powers of ten off on average (185% of their mean size), with a mean error of +9.3. The other methods' average misses were: PBE0-D3(BJ) 10.0, r²SCAN-D4 10.1, LC-ωPBE-D3(BJ) 10.4, CCSD(T) 9.1 (on 188). Between like-charged cases that differ only in the ion or the ligand, the 2741 changes were off by 121% of their measured mean size, and 93% of the 1754 of a power of ten or more had the right sign. Within one oxidation state, the 2708 changes were off by 120% of their measured mean size, and 93% of the 1736 of a power of ten or more had the right sign. The check of ωB97M-V, whose marks were 2 powers of ten, 50% and 85%, was missed. For the 270 with a ligand that we class, like this one, as binding by one donor, the mean error was +6.9, with a standard deviation of 5.1. For the 137 with this case's charges, the mean error was +7.7, with a standard deviation of 4.2. For the 44 with this ligand, the mean error was +14.4, with a standard deviation of 3.7. Too few have this ion to give an error for those.", "log₁₀ K of binding": {"ωB97M-V": 18.5, "PBE0-D3(BJ)": 18.4, "r²SCAN-D4": 19.9, "LC-ωPBE-D3(BJ)": 17.5}, "agreement": "The 4 methods agree in sign, and span 2.4, or 13% of ωB97M-V's value. They share the structures and the model of the water, whose errors aren't in that spread.", "in_another_continuum": {"ωB97M-V in C-PCM": 23.2}}], "free_energy's_parts_kJ_per_mol": {"ωB97M-V energy in a vacuum": -1054.4, "ωB97M-V SMD solvation": 958.2, "B3LYP-D4 nuclear motion, with spin and symmetry": -9.1, "total with no outer waters": -105.3, "ωB97M-V change to the model with outer waters": 95.9, "total with 12 outer waters": -9.5}, "species": [{"species": "[RuF(H₂O)₅]²⁺", "spin": "doublet", "spins_tried": ["doublet"], "ωB97M-V_⟨S²⟩": 0.752, "coordination_number": 6, "shape": "octahedral", "opposite_each_other": ["F and H₂O", "H₂O and H₂O", "H₂O and H₂O"], "bonds_to_the_centre": [{"donor": "F", "B3LYP-D4_lengths_Å": [1.927], "ωB97M-V_bond_orders": [0.55]}, {"donor": "H₂O", "B3LYP-D4_lengths_Å": [2.039, 2.04, 2.062, 2.091, 2.094], "ωB97M-V_bond_orders": [0.39, 0.39, 0.35, 0.34, 0.33]}], "ωB97M-V_charges_e": {"Ru": 1.47, "F": -0.62, "H₂O, on average": 0.23}, "ωB97M-V_spin_on_the_centre": 0.9, "most_positive_proton": {"on": "O", "ωB97M-V_charge_e": 0.455, "B3LYP-D4_bond_length_Å": 0.974}, "ωB97M-V_levels_eV": {"highest filled": -10.021, "lowest empty": -1.236}, "ωB97M-V_dipole_D": 13.14, "ωB97M-V_SMD_solvation_energy_kJ_per_mol": -1035.8, "B3LYP-D4_zero_point_energy_kJ_per_mol": 342.5, "symmetry_number": 4, "searched": {"relaxations by the learned potential": 396, "constitutions ranked by DFT": 9, "forms that DFT began to relax": 10}, "its_clusters_with_outer_waters": [{"hydrogen_bonds_given_to_the_outer_waters": 10, "hydrogen_bonds_taken_from_them": 2, "ωB97M-V_charge_on_them_e": 0.78, "B3LYP-D4_bonds_to_the_centre_Å": {"F": [1.979], "H₂O": [2.029, 2.031, 2.043, 2.093, 2.126]}, "ωB97M-V_chemical_potential_less_that_with_no_outer_waters_kJ_per_mol": -78.7}]}, {"species": "F⁻", "spin": "singlet", "ωB97M-V_most_negative_donor's_charge_e": -1.0, "ωB97M-V_levels_eV": {"highest filled": -10.196, "lowest empty": 3.901}, "ωB97M-V_dipole_D": 0.0, "ωB97M-V_SMD_solvation_energy_kJ_per_mol": -358.7, "B3LYP-D4_zero_point_energy_kJ_per_mol": 0.0, "symmetry_number": 1, "its_clusters_with_outer_waters": [{"hydrogen_bonds_given_to_the_outer_waters": 0, "hydrogen_bonds_taken_from_them": 5, "ωB97M-V_charge_on_them_e": -0.36, "ωB97M-V_chemical_potential_less_that_with_no_outer_waters_kJ_per_mol": -73.5}, {"hydrogen_bonds_given_to_the_outer_waters": 0, "hydrogen_bonds_taken_from_them": 4, "ωB97M-V_charge_on_them_e": -0.35, "ωB97M-V_chemical_potential_less_that_with_no_outer_waters_kJ_per_mol": -68.4}, {"hydrogen_bonds_given_to_the_outer_waters": 0, "hydrogen_bonds_taken_from_them": 4, "ωB97M-V_charge_on_them_e": -0.33, "ωB97M-V_chemical_potential_less_that_with_no_outer_waters_kJ_per_mol": -70.5}]}, {"species": "[RuF₂(H₂O)₄]⁺", "spin": "doublet", "spins_tried": ["doublet"], "ωB97M-V_⟨S²⟩": 0.752, "coordination_number": 6, "shape": "octahedral", "opposite_each_other": ["F and H₂O", "F and H₂O", "H₂O and H₂O"], "bonds_to_the_centre": [{"donor": "F", "B3LYP-D4_lengths_Å": [1.939, 1.939], "ωB97M-V_bond_orders": [0.52, 0.52]}, {"donor": "H₂O", "B3LYP-D4_lengths_Å": [2.08, 2.08, 2.1, 2.101], "ωB97M-V_bond_orders": [0.33, 0.33, 0.32, 0.32]}], "ωB97M-V_charges_e": {"Ru": 1.47, "F, on average": -0.65, "H₂O, on average": 0.2}, "ωB97M-V_spin_on_the_centre": 0.89, "most_positive_proton": {"on": "O", "ωB97M-V_charge_e": 0.449, "B3LYP-D4_bond_length_Å": 0.973}, "ωB97M-V_levels_eV": {"highest filled": -9.472, "lowest empty": -0.651}, "ωB97M-V_dipole_D": 12.35, "ωB97M-V_SMD_solvation_energy_kJ_per_mol": -405.5, "B3LYP-D4_zero_point_energy_kJ_per_mol": 278.3, "symmetry_number": 2, "searched": {"relaxations by the learned potential": 396, "constitutions ranked by DFT": 10, "forms that DFT began to relax": 12}, "B3LYP-D4_harmonic_wavenumbers_cm⁻¹": "92 122 132 150 154 164 169 186 189 203 210 216 229 387 408 418 426 477 506 520 547 606 626 734 752 761 788 1588 1594 1599 1603 3705 3708 3715 3718 3775 3776 3790 3792", "B3LYP-D4_atoms_Å": "Ru 0.000 0.000 0.000; F -1.918 0.176 0.220; F 0.346 1.503 1.175; O -0.330 -1.621 -1.261; O 0.090 -1.315 1.636; O -0.067 1.277 -1.666; O 2.050 -0.222 -0.272; H 0.440 -0.887 2.438; H 0.011 -2.484 -0.968; H 0.325 2.152 -1.492; H 2.389 -0.089 -1.175; H -0.979 1.459 -1.955; H -0.788 -1.655 1.889; H 2.455 -1.040 0.066; H -0.069 -1.515 -2.193", "its_clusters_with_outer_waters": [{"hydrogen_bonds_given_to_the_outer_waters": 8, "hydrogen_bonds_taken_from_them": 4, "ωB97M-V_charge_on_them_e": 0.5, "B3LYP-D4_bonds_to_the_centre_Å": {"F": [1.981, 2.005], "H₂O": [2.027, 2.048, 2.083, 2.125]}, "ωB97M-V_chemical_potential_less_that_with_no_outer_waters_kJ_per_mol": -62.7}], "the_first_cluster's_B3LYP-D4_atoms_Å": "Ru 0.000 0.000 0.000; F -1.915 0.457 0.217; F 0.512 1.707 0.919; O -0.464 -1.747 -0.917; O -0.132 -0.879 1.883; O 0.033 1.005 -1.872; O 1.987 -0.438 -0.227; H 0.731 -1.051 2.361; H -0.142 -2.579 -0.471; H -0.023 1.988 -1.720; H 2.275 -0.409 -1.177; H -0.725 0.746 -2.467; H -0.680 -1.710 1.926; H 2.312 -1.300 0.169; H -0.251 -1.824 -1.900; O -3.676 -3.052 0.164; H -3.647 -2.276 -0.444; H -3.624 -3.827 -0.416; O -3.555 -0.756 -1.416; H -4.425 -0.327 -1.408; H -3.000 -0.246 -0.770; O -2.525 -3.903 4.437; H -2.350 -4.838 4.627; H -2.083 -3.422 5.155; O 2.261 -0.188 -2.888; H 1.552 0.480 -2.753; H 2.980 0.262 -3.356; O 0.368 -3.918 0.403; H 0.241 -4.786 -0.008; H -0.345 -3.818 1.089; O -1.912 0.061 -3.452; H -2.614 -0.245 -2.825; H -2.352 0.625 -4.105; O -1.619 -3.103 1.965; H -1.950 -3.403 2.845; H -2.395 -3.075 1.349; O 2.198 -1.184 3.131; H 2.490 -0.259 2.947; H 2.615 -1.739 2.439; O 2.749 -2.715 0.874; H 1.956 -3.289 0.728; H 3.509 -3.187 0.501; O 0.001 3.521 -0.971; H 0.262 3.072 -0.135; H 0.765 4.062 -1.223; O 0.061 -1.888 -3.485; H 0.909 -1.399 -3.510; H -0.620 -1.222 -3.727; O 2.626 1.483 2.580; H 3.423 1.693 2.070; H 1.880 1.608 1.950"}], "run_times": ["a search by a learned potential (OrbMol-v2, with a cheap continuum), with single points by B3LYP-D4 in C-PCM water in PySCF, 5 runs (3 to 17 atoms): 18 to 152 s each on 8 vCPUs (AMD EPYC).", "relaxation of the likeliest forms by B3LYP-D4 in C-PCM water, in PySCF, 4 runs (15 to 17 atoms): 690 to 825 s each on 8 vCPUs (AMD EPYC, Intel Xeon).", "a search by a learned potential (OrbMol-v2, with a cheap continuum), with single points and forces by B3LYP-D4 in C-PCM water in PySCF, 2 runs (15 to 17 atoms): 154 to 176 s each on 8 vCPUs (AMD EPYC).", "relaxation of the likeliest forms by B3LYP-D4 in C-PCM water, in PySCF (3 atoms): 17 s on 4 vCPUs (AMD EPYC).", "vibrations by B3LYP-D4 in C-PCM water, in PySCF (3 atoms): 5 s on 4 vCPUs (AMD EPYC).", "def2-TZVPD single points in PySCF, in four functionals in SMD water, and in ωB97M-V also in C-PCM and a vacuum, 9 runs (1 to 17 atoms): 8 to 538 s each on 4 vCPUs (AMD EPYC, Intel Xeon).", "vibrations by B3LYP-D4 in C-PCM water, in PySCF, 2 runs (15 to 17 atoms): 233 to 241 s each on 16 vCPUs (AMD EPYC).", "a search of outer waters by a learned potential (OrbMol-v2, with a cheap continuum), 5 runs (37 to 53 atoms): 409 to 1,011 s each on 32 vCPUs (AMD EPYC).", "relaxation with outer waters by B3LYP-D4 in C-PCM water, in PySCF, 5 runs (37 to 53 atoms): 219 to 1,074 s each on 16 vCPUs (AMD EPYC, Intel Xeon).", "vibrations with outer waters by B3LYP-D4 in C-PCM water, in PySCF, 9 runs (37 to 53 atoms): 590 to 1,755 s each on 32 vCPUs (AMD EPYC, Intel Xeon).", "def2-TZVPD single points in PySCF, in three functionals in SMD water, 2 runs (51 to 53 atoms): 1,328 to 1,653 s each on 16 vCPUs (AMD EPYC).", "single point by B3LYP-D4 in C-PCM water, in PySCF (1 atoms): 10 s on 4 vCPUs (AMD EPYC).", "def2-TZVPD single points in PySCF, in three functionals in SMD water, 3 runs (37 atoms): 510 to 528 s each on 8 vCPUs (AMD EPYC)."]}